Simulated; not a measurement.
{"formula": "TiRuAl2", "space_group": "F-43m", "property": "piezoelectric response", "method": {"name": "r²SCAN, from the Berry phases and stresses of strained cells, the Born charges and the vibrations at Γ, at 0 K", "program": "dft", "known_error": "In our tests of r²SCAN on three crystals like wurtzite, d₃₃ was 2 to 20% from the measured one, and a soft crystal's coefficients, or those whose electrons' and atoms' parts largely cancel, can be much further off."}, "notes": ["The coefficients are the independent ones of one domain, in Voigt's notation, with x along a and y in the plane of a and b. e is for a held strain, and d for a free crystal. Both change sign in the inverted crystal.", "The remaining notes are on the crystal's structure and ground state.", "In an intermetallic compound, boride, carbide or silicide of a transition metal, the gap in r²SCAN can be too wide as well as too narrow."], "structure": {"cell": {"a": 6.117}, "sites": [["Ti", "4a", 0, 0, 0], ["Ru", "4c", 0.25, 0.25, 0.25], ["Al", "4b", 0.5, 0.5, 0.5], ["Al", "4d", 0.75, 0.75, 0.75]], "relaxed_in": "r²SCAN", "starting_structure": "a calculated one from the Open Quantum Materials Database"}, "values": {"largest_longitudinal_e_C_per_m2": 0.38, "largest_longitudinal_d_pC_per_N": 1.5, "largest_shear_d_pC_per_N": 2.6, "size_of_hydrostatic_d_pC_per_N": 0.0, "largest_longitudinal_g_mV_m_per_N": 3.1, "largest_thickness_coupling_k2_percent": 0.1, "largest_shear_thickness_coupling_k2_percent": 0.2, "largest_clamped_film_e31f_C_per_m2": 0.33, "largest_harvesting_figure_GPa": 0.22, "e_C_per_m2": {"e14": -0.33}, "d_pC_per_N": {"d14": -2.6}, "elastic_constants_GPa": {"C11": 203, "C12": 160, "C44": 125}}, "ground_state": {"method": "r²SCAN", "program": "dft", "energy_above_hull_meV_per_atom": 67, "magnetic_order": "none"}, "notes_on_the_results": {"notes": ["The longitudinal e is largest in size along [111], at −0.38 C/m². Of that, +0.24 comes from the electrons with the atoms held, and −0.62 from the atoms' shifts, to which the vibration at 192 cm⁻¹ (48% Ru, 35% Al and 17% Ti, by kinetic energy) gives −0.73.", "A plate's most nearly longitudinal thickness vibration has a coupling k² of up to 0.1%, with the plate's normal along [111]. Along it, the static permittivity with the cell held is 54.9, and the stiffness against stretching is 341 GPa. A shear thickness vibration's k² is up to 0.2%, with the normal along [110]. Its motion is along (x, y, z) = (0.00, 0.00, 1.00), with an e of 0.33 C/m² in size and a stiffness at zero field of 125 GPa. The static permittivity along that normal is 54.9.", "In a film that its substrate holds in the plane, the transverse coefficient e₃₁,f, which is the charge on its faces for a stretch in the plane, is up to 0.33 C/m² in size, with the film's normal along [001]. With that normal, e₃₁,f is −0.33 C/m² for a stretch along (x, y, z) = (0.71, 0.71, 0.00), against +0.33 for one across that. Of the −0.33, +0.20 comes from the electrons with the atoms held, and −0.53 from the atoms' shifts, to which the vibration at 192 cm⁻¹ (48% Ru, 35% Al and 17% Ti, by kinetic energy) gives −0.64. The harvesting figure e₃₁,f²/ε is up to 0.22 GPa, with the normal along [001], where the film's relative permittivity is 54.9.", "In size, the largest longitudinal d is 1.5 pC/N, along [111]. The largest voltage coefficient g of a plate with electrodes on its faces, which is d over the free crystal's permittivity, both along its normal, is 3.1 mV m/N, along [111]. The largest shear coefficient of any cut is 2.6 pC/N in size, with the field along [001], and the shear in the plane normal to the field. The crystal isn't polar, so an equal pressure on all sides gives no polarisation."]}, "run_times": {"this_property": ["r²SCAN DFPT Γ-point phonons, permittivity and Born charges with their ground state (4 atoms, 9×9×9 k-mesh, further k-points of its own for the field's response): 63 s on 4 vCPUs (Intel Xeon).", "r²SCAN single point with Berry-phase polarisation, 3 runs (4 atoms, 11×11×11 k-mesh): 12 to 39 s each on 4 vCPUs (Intel Xeon), summing to 74 s.", "Together these used 9.1 vCPU-minutes."]}}